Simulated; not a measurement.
{"fragment": "ScI3", "formula": "ScI3", "covered_by": "H*, 12 in the cell, or 10.3 a nm²", "face": "Al₃Sc(111)", "about": "Part of a network of reactions for the thermal atomic layer deposition of Al3Sc on itself. The slab was cut from the crystal at rev-vdW-DF2's lattice (a = 4.094 Å), and is 7.3 Å thick, with its lowest 50% of atoms held and Al and Sc outermost. In rev-vdW-DF2 it had the lowest surface energy of 9 endings of 5 low-index faces that aren't polar, each in its smallest cell, at chemical potentials midway between those of the film's equilibria with its two neighbouring solids. In rev-vdW-DF2's tests of this slab with Cl, CO and an adatom, a finer k-mesh than the energies' moved an energy of adsorption by up to 0.03 eV (2.3%), a wider cell (where the site was the same) by 0.04 eV (2.8%), and more held layers by 0.11 eV (7.6%), where the percentages are of those energies' mean size.", "method": "Plane-wave PAW DFT in our DFT code. rev-vdW-DF2 made the structures and vibrations, from starts that learned potentials proposed, and r²SCAN+rVV10, optB88-vdW and RPBE are single points on those structures. optB88-vdW is close kin to rev-vdW-DF2, so their agreement shows little. RPBE has no dispersion, so it binds large fragments too weakly, to the slab and to each other. A star marks what is adsorbed. Energies are electronic, with no zero-point energy unless they say so. PET-MAD ran with D3 dispersion. The slab is Al48Sc16, with its lowest 32 atoms held, in a cell of 1.16 nm² by 27.5 Å, with a dipole correction. Its k-mesh is 2×2 shifted for structures and 3×3 shifted for energies, which are extrapolated from a Gaussian smearing of 0.2 eV. Each energy had a search for lower electronic states. rev-vdW-DF2's also tested for a magnet, and the other methods have spin only where it found one. In a bond or a structure the slab's atoms are marked (s) and the layer's (l), and z is from the slab's highest atom under the layer alone. Atoms count as bonded within 1.22 times the sum of their covalent radii plus 0.1 Å, and hollows of different stacking aren't told apart. Wavenumbers are with the slab held still, so by the reduced mass the stretch of a bond to one of its atoms is too low, by up to about half where that atom is much the lighter. The layer is held still too, so the stretch of a heavy atom's bond to one of its light atoms can be several times too low. The layer's copies are spectators, and whatever the equation names is added to them. Every structure has that same count, which stay whole on the slab but are arranged anew, and its energy is taken against the layer alone, as its own search arranged it, which needn't be the lowest way. What is added can squeeze the spectators into the rest of a small cell, which can cost more than on a wide face at this coverage. Only a metal atom that is added, bare or in a complex, may bond to spectators, and not if one of its ligands is their like. Any other bond to one counts as another species, and so as another step. Whether such a layer would form, or last at a process's temperature, isn't tested here.", "the_layer_alone_in_rev-vdW-DF2": {"copies_by_their_bonds": {"H to 2 Al and 1 Sc": 12}}, "known_errors": ["Against 9 binding energies of H, O and small molecules on Ru, Rh and Ir, derived from measurements, the mean absolute error was 0.33 eV (29% of the mean size) in rev-vdW-DF2, 0.49 (43%) in r²SCAN+rVV10, 0.33 (29%) in optB88-vdW and 0.29 (25%) in RPBE. In rev-vdW-DF2, all of them were too strong. RPBE's error is mostly that of NH₃ and two alkanes, which it binds too weakly or not at all. In rev-vdW-DF2, 7 differences between them of over 0.2 eV (0.61 on average) were 25% off, and 100% had the right sign. So rev-vdW-DF2 missed our pass mark (0.2 eV and 25%, with differences under 50% off and 85% right in sign). Trends between faces are barely tested. No measured case had a halogen, a precursor or a large ligand, or was on Mo or a compound.", "In all 26 whole reactions that were checked against tabulated enthalpies (of metal halides, carbonyls and RuO₄), all four methods put the way from the gaseous precursor to the film too far uphill, by a mean 1.6 to 1.9 eV a molecule (47% to 57% of the mean size). Their spread doesn't show this error, and how it's shared among the steps is unknown.", "That check is of clean faces. Among spectators only two values were checked, water's binding among O on Ru and CO's barrier to burning among O on Rh (with 0.44 of a layer, against the measured 0.5), and the mean absolute error was 0.18 eV (20% of the mean size) in rev-vdW-DF2, 0.33 (37%) in r²SCAN+rVV10, 0.18 (21%) in optB88-vdW and 0.27 (30%) in RPBE. These are too few for a pass.", "A lower arrangement may exist. A fragment that is no step's reactant has seldom had such a start.", "Of 161 random states and tops on covered faces, a search twice as long from another seed found one lower by over 0.1 eV for 29 (18%), by 1.12 eV at most, and only a higher one for 25. It found one for 1 of the 2 that had none.", "In 14 random cases with no spin in the narrower cells, VASP's r²SCAN+rVV10 gave the saddles' heights over their two ends within 0.008 eV of this program's on average (1.0% of their mean size), and 0.04 eV at worst."], "search": "The learned potential PET-MAD relaxed 56 starts, and then 32 changes to the lowest. The starts brought the free molecule down onto the layer or into a hole in it, or took its poses from the clean face, so a lower form may lie behind a barrier. Another learned potential relaxed the lowest again. DFT relaxed 6 of the proposed structures.", "reaction": "ScI3(g) → ScI3*", "its_energy_eV": {"covered": {"rev-vdW-DF2": -2.8, "r²SCAN+rVV10": -2.88, "optB88-vdW": -2.97, "RPBE": -1.42, "range": "1.55 eV, 62% of their mean size (0.17 eV without RPBE)", "signs": "agree"}, "clean": {"rev-vdW-DF2": -3.6, "r²SCAN+rVV10": -3.71, "optB88-vdW": -3.65, "RPBE": -2.21}}, "rise_from_the_clean_face_eV": {"rev-vdW-DF2": 0.8, "r²SCAN+rVV10": 0.83, "optB88-vdW": 0.68, "RPBE": 0.79, "range": "0.15 eV, 19% of their mean size (0.15 eV without RPBE)", "signs": "agree"}, "entrance": "PET-MAD pressed the molecule through the layer onto the slab and lifted it off in several ways, and DFT relaxed only the highest point of the lowest one or two, with the height of its centre held and springs that keep its bonds from stretching far, which can raise it. A point whose layer then moved by over 0.8 Å is passed over, so the easiest way in may be lower. It lay 3.5 Å from the slab, and at -0.61 eV against the free molecule in rev-vdW-DF2. So no clear barrier over the gas was seen, but the potential may hide one further in.", "in_rev-vdW-DF2": {"bonded": "Sc to 3 Al; I to 1 Sc (×3)", "bonded_on_the_clean_face": "Sc to 3 Al; I to 1 Sc (×3)", "bonds_to_the_slab_Å": {"Sc1–Al(s)": [2.92, 2.92, 2.98], "I2–Sc(s)": [3.04], "I3–Sc(s)": [3.08], "I4–Sc(s)": [3.03]}, "own_bonds_Å": {"Sc1–I2": 2.81, "Sc1–I3": 2.78, "Sc1–I4": 2.81}, "bader_charge_e": -0.26, "bader_charges_e": {"Sc1": 1.48, "I2": -0.58, "I3": -0.57, "I4": -0.58}, "work_function_eV": {"the_layer_alone": 4.08, "with_it": 4.8}, "wavenumbers_cm-1": "37 40 42 52 54 73 78 78 95 222 223 235", "to_the_nearest_spectators_Å": ["I2–H(l) 2.91", "I3–H(l) 2.91", "I3–H(l) 2.91"], "structure_Å": "Sc1 0.00 0.00 2.31; I2 -0.06 -2.63 3.31; I3 2.24 1.29 3.34; I4 -2.31 1.26 3.31; Al(s) -0.01 1.61 -0.12; Al(s) 1.40 -0.81 -0.11; Al(s) -1.48 -0.86 -0.13; Sc(s) 0.02 -3.27 0.33; Sc(s) 2.85 1.64 0.34; Sc(s) -2.82 1.65 0.34; H(l) 1.82 -3.40 1.22; H(l) 1.98 3.24 1.20; H(l) 3.85 0.13 1.22"}, "run_times": ["a search for a fragment's layers with the learned potential PET-MAD (91 atoms): 872 s on 16 vCPUs (AMD EPYC).", "anneals by molecular dynamics, and relaxations with a learned potential, and not DFT (76 atoms): 127 s on one shared H100.", "relaxations with a learned potential, and not DFT, 2 runs (76 to 80 atoms): 1 s each on one shared H100.", "rev-vdW-DF2 relaxation of a slab in our DFT code, 11 runs (76 to 80 atoms): 28 to 1,589 s each on 16 vCPUs (AMD EPYC, Intel Xeon).", "rev-vdW-DF2 single point on a slab in our DFT code, with a search for lower electronic states, 6 runs (76 to 80 atoms): 18 to 280 s each on 16 vCPUs (AMD EPYC, Intel Xeon).", "a search for a fragment's poses with the learned potential PET-MAD (68 atoms): 757 s on 16 vCPUs (AMD EPYC).", "a search for a fragment's poses among spectators with the learned potential PET-MAD (80 atoms): 607 s on 16 vCPUs (Intel Xeon).", "r²SCAN+rVV10 single point on a slab in our DFT code, with a search for lower electronic states, 3 runs (76 to 80 atoms): 68 to 698 s each on 16 vCPUs (AMD EPYC, Intel Xeon).", "optB88-vdW single point on a slab in our DFT code, with a search for lower electronic states, 3 runs (76 to 80 atoms): 33 to 604 s each on 16 vCPUs (AMD EPYC, Intel Xeon).", "RPBE single point on a slab in our DFT code, with a search for lower electronic states, 3 runs (76 to 80 atoms): 23 to 231 s each on 16 vCPUs (AMD EPYC, Intel Xeon).", "rev-vdW-DF2 force constants of an adsorbate by finite differences in our DFT code (80 atoms): 430 s on 16 vCPUs (Intel Xeon).", "rev-vdW-DF2 relaxation with a molecule's height held in our DFT code, with the learned potential PET-MAD choosing the steps, 2 runs (80 atoms): 143 to 172 s each on 16 vCPUs (Intel Xeon)."]}